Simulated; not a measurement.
{"formula": "LaCuTa2O7Br", "space_group": "P4/mmm", "property": "band gap", "method": {"name": "HSE06, without phonons or spin–orbit coupling, but for the values that name the coupling", "program": "dft", "known_error": "In our tests on nine magnetic oxides of copper, HSE06's gap was always wider than the measured one, by 1.4 eV on average."}, "notes": ["Whether the gap is direct is judged in the zone of the magnetic cell, which is twice as large as the crystal's primitive cell and folds its bands.", "That is with the moments along c, and is only an estimate, since a magnet's band edges may be other states in the two methods.", "The remaining notes are on the crystal's structure and ground state.", "r²SCAN can choose the wrong magnetic order, or give one to a crystal that really has none."], "values": {"band_gap_eV": 2.13, "gap_type": "direct", "least_direct_gap_eV": 2.13, "band_gap_with_spin_orbit_eV": 2.12, "sizes_of_the_largest_moments_within_atomic_spheres_μB": {"Cu": 0.7}}, "structure": {"cell": {"a": 3.894, "c": 11.702}, "sites": [["La", "1a", 0, 0, 0], ["Cu", "1d", 0.5, 0.5, 0.5], ["Ta", "2h", 0.5, 0.5, 0.1912], ["O", "1c", 0.5, 0.5, 0], ["O", "2h", 0.5, 0.5, 0.3435], ["O", "4i", 0, 0.5, 0.1552], ["Br", "1b", 0, 0, 0.5]], "relaxed_in": "r²SCAN", "starting_structure": "a calculated one from the Materials Project"}, "ground_state": {"method": "r²SCAN", "program": "dft", "energy_above_hull_meV_per_atom": 44, "band_gap_eV": 0.39, "band_gap_with_spin_orbit_eV": 0.38, "magnetic_order": "antiferromagnetic"}, "notes_on_the_results": {"notes": ["The gap with spin–orbit coupling is HSE06's, less the 0.01 eV that the coupling takes from the gap in r²SCAN on this structure."]}, "run_times": {"this_property": ["HSE06 single point with band energies (24 atoms, 18 k-points, bands at 8 k-points, spin-polarised): 64 s on 16 vCPUs (Intel Xeon)."]}}